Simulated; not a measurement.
{"formula": "La(HCO2)3", "space_group": "R3m", "property": "electronic permittivity and Born charges", "method": {"name": "HSE06 perturbation theory, with the ions held, on the structure from r²SCAN", "program": "dft", "known_error": "In our tests of HSE06 on 19 crystals without moments, the electronic permittivity was typically 2% from the measured one, and at worst 35% too low, but no tested crystal was molecular or hydrogen-bonded."}, "notes": ["The indices and the reflectance, at normal incidence, hold well below the gap and above the vibrations, and the polarisability is by Clausius and Mossotti's relation. A single permittivity is a mean over directions, and the single index and the reflectance follow from the mean electronic permittivity. The principal indices are listed lowest first, and the birefringence is their spread.", "Tensors have x along a and y in the plane of a and b, and a Born tensor is that of the atom at its site's listed position, with a row for each direction of the field. An element's sites are numbered in the structure's order.", "The structure's stability wasn't tested in HSE06.", "The remaining notes are on the crystal's structure and ground state.", "The gap in r²SCAN is typically 20 to 30% too narrow, by our tests."], "values": {"electronic_permittivity": 2.79, "refractive_index": 1.67, "principal_refractive_indices": [1.659, 1.677, 1.677], "birefringence": 0.018, "reflectance_below_the_gap": 0.063, "electronic_polarisability_Å3_per_formula_unit": 12.4, "electronic_permittivity_tensor": [[2.81, 0, 0], [0, 2.81, 0], [0, 0, 2.75]], "born_charges_e": [{"site": "La", "mean": 4.32, "tensor": [[4.41, 0, 0], [0, 4.41, 0], [0, 0, 4.13]]}, {"site": "H", "mean": 0.1, "tensor": [[0.07, 0.06, -0.01], [0.06, 0.13, 0.01], [0, 0, 0.1]]}, {"site": "C", "mean": 1.63, "tensor": [[2.56, -1.27, 0.76], [-1.27, 1.09, -0.44], [0.52, -0.3, 1.24]]}, {"site": "O1", "mean": -1.53, "tensor": [[-2.06, 0.84, -0.98], [0.84, -1.09, 0.57], [-0.43, 0.25, -1.43]]}, {"site": "O2", "mean": -1.65, "tensor": [[-2.37, 0.94, 0.22], [0.94, -1.28, -0.13], [-0.22, 0.13, -1.29]]}]}, "structure": {"cell": {"a": 10.729, "c": 4.171}, "sites": [["La", "3a", 0, 0, 0], ["H", "9b", 0.1616, 0.8384, 0.4569], ["C", "9b", 0.1805, 0.8195, 0.2071], ["O", "9b", 0.135, 0.865, 0.9861], ["O", "9b", 0.248, 0.752, 0.1638]], "relaxed_in": "r²SCAN", "starting_structure": "a calculated one from the Materials Project"}, "ground_state": {"method": "r²SCAN", "program": "dft", "energy_above_hull_meV_per_atom": 123, "magnetic_order": "none"}, "run_times": {"this_property": ["HSE06 single point (13 atoms, 20 k-points): 6 s on 16 vCPUs (AMD EPYC).", "HSE06 DFPT permittivity and Born charges with their ground state (13 atoms, 20 k-points, further k-points of its own for the field's response): 26 s on 16 vCPUs (Intel Xeon).", "Together these used 8.5 vCPU-minutes."]}}